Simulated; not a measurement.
{"formula": "Zr2AuGa3", "space_group": "Fmmm", "property": "plasma frequency and Fermi velocity", "method": {"name": "r²SCAN", "program": "The DFT code and BoltzTraP2 26.3.1", "known_error": "In our tests on 28 metals, its plasma frequencies missed the measured ones by 13% in the median and were mostly too high, most of all in the magnets Fe and FeSn, at 1.7 and 2.6 times the measured."}, "notes": ["BoltzTraP2 interpolated the bands from 1144 irreducible k-points. The sums over the Fermi surface are at 300 K, without spin–orbit coupling. The plasma frequency is Drude's, unscreened. All electrons are taken to have one mean free path λ, which isn't calculated. Correlations that make electrons heavier are left out."], "caution": "The crystal's structure or ground state is in some doubt; see the notes after the results.", "structure": {"cell": {"a": 6.511, "b": 8.701, "c": 15.145}, "sites": [["Zr", "8f", 0.25, 0.25, 0.25], ["Zr", "8g", 0.2498, 0, 0], ["Au", "8i", 0, 0, 0.333], ["Ga", "8i", 0, 0, 0.1655], ["Ga", "16m", 0, 0.2485, 0.0827]], "relaxed_in": "r²SCAN", "starting_structure": "a calculated one from the Alexandria database"}, "values": {"plasma_frequency_eV": 2.81, "rms_fermi_velocity_1e5_m_per_s": 4.01, "resistivity_times_mean_free_path_1e-16_ohm_m2": 27.5, "lowest_plasma_frequency_eV": 2.01, "highest_plasma_frequency_eV": 3.72, "resistivity_times_mean_free_path_along_best_axis_1e-16_ohm_m2": 17.4, "resistivity_times_mean_free_path_along_worst_axis_1e-16_ohm_m2": 46.5}, "ground_state": {"method": "r²SCAN", "program": "dft", "energy_above_hull_meV_per_atom": 61, "magnetic_order": "none"}, "notes_on_the_results": {"notes": ["The plasma frequency is 3.72 eV along a, 2.43 along b and 2.01 along c, with a root mean square of 2.81. On their own k-mesh, these sums have 0.34 states per eV and atom at the Fermi level.", "The resistivity times λ is 17.4 × 10⁻¹⁶ Ω m² along a, 33.1 along b and 46.5 along c, with a harmonic mean of 27.5.", "The remaining notes are on the crystal's structure and ground state.", "Another structure of this formula, one built by analogy with a form of Zr₂CuGa₃, in space group Cm, lies 45 meV per atom below the crystal."]}, "run_times": {"this_property": ["r²SCAN single point with band energies, 7 runs (12 atoms, 245 k-points): from 16 s (bands at 70 k-points) to 60 s (bands at 1,144 k-points) on 16 vCPUs (Intel Xeon), summing to 3.1 min.", "BoltzTraP2, band interpolation and Boltzmann transport, 4 runs (12 atoms, 6 bands): from 3 s (70 irreducible k-points) to 8 s (1,144 irreducible k-points) on 4 vCPUs (Intel Xeon), summing to 20 s.", "Together these used 51 vCPU-minutes."]}}